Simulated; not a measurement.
{"formula": "MgCoGaO4", "space_group": "P4_122", "property": "Bader charges", "method": {"name": "r²SCAN+U (U = 2.3 eV on Co), with Bader's analysis of the density", "program": "our DFT code", "known_error": "In our tests on over 100 crystals, our DFT code's and VASP's mean charges of an element differed by 0.01 e in the median, and by about 0.3 e at most, in perchlorates, where our DFT code's match a calculation with all the electrons."}, "notes": ["Sites are numbered by element in the order of the structure's list, and are given only where an element's atoms differ by 0.05 e or more.", "A Bader charge is not an oxidation state: in a salt it's usually smaller, and in an alloy it also counts how the atoms share the space.", "Our own script averages the atoms' charges, and gives any maximum of the density on a bond between two like atoms of a non-metal or metalloid to those atoms.", "The remaining notes are on the crystal's structure and ground state.", "In a compound of low-spin Fe, Co or Ni without moments, the gap in r²SCAN+U can be too wide as well as too narrow."], "values": {"mean_charges_e": {"Mg": 1.75, "Co": 1.52, "Ga": 1.93, "O": -1.3}, "charges_of_unlike_sites_e": {"O1": -1.37, "O2": -1.24}, "mean_basin_volumes_Å3": {"Mg": 4.3, "Co": 7.1, "Ga": 8.7, "O": 11.8}}, "structure": {"cell": {"a": 5.767, "c": 8.107}, "sites": [["Mg", "4a", 0, 0.2508, 0], ["Co", "4b", 0.5, 0.252, 0], ["Ga", "4c", 0.2534, 0.2534, 0.375], ["O", "8d", 0.017, 0.2628, 0.7485], ["O", "8d", 0.2628, 0.4863, 0.9863]], "relaxed_in": "r²SCAN+U (U = 2.3 eV on Co)", "starting_structure": "a calculated one from the Open Quantum Materials Database"}, "ground_state": {"method": "r²SCAN+U", "program": "our DFT code", "energy_above_hull_meV_per_atom": 0, "magnetic_order": "none"}, "run_times": {"this_property": ["Our DFT code, r²SCAN+U single point with Bader charges (28 atoms, 150 k-points): 1.9 min on 4 vCPUs (Intel Xeon)."]}}